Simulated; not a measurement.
{"formula": "Ba4Sn3O10", "space_group": "I4/mmm", "property": "core-level binding energy in X-ray photoemission", "of": {"line": "Sn 3d5/2"}, "method": {"name": "HSE06 without the valence electrons' spin–orbit coupling, with a core electron taken out of one atom in a supercell of 136 atoms, and the valence electrons relaxed (ΔSCF)", "program": "dft", "known_error": "In our tests without moments, this calculation in HSE06 put 15 measured lines of elements past Ti too low by 0.4 to 2.8 eV, so only differences between one element's crystals should be set against measurements."}, "notes": ["The hole leaves the supercell charged. The DFT code adds 0.38 eV for its periodic images, with the electrons' permittivity of 4.2 that it gives in r²SCAN.", "Counted from the valence band's top, an energy tells as much of that top as of the atom's charge, and a spectrum that is counted from the Fermi level would lie higher.", "The sites of Sn are numbered as the structure lists them, and a value without a site is the mean over its atoms.", "The energies are the calculation's own, with no measured line to set their scale. In the supercell, the DFT code's search for a lower state of the electrons was off. Satellites, vibrations and surfaces are left out.", "The remaining notes are on the crystal's structure and ground state.", "The gap of an oxide of Zn, Cd, In or tetravalent Sn in r²SCAN is often half the real one."], "values": {"binding_energy_from_the_valence_band_top_eV": 480.9, "binding_energy_from_the_valence_band_top_by_site_eV": {"Sn1": 480.99, "Sn2": 480.86}, "counted_from": "the valence band's top"}, "structure": {"cell": {"a": 4.143, "c": 29.83}, "sites": [["Ba", "4e", 0, 0, 0.2969], ["Ba", "4e", 0, 0, 0.4313], ["Sn", "2a", 0, 0, 0], ["Sn", "4e", 0, 0, 0.1387], ["O", "4c", 0, 0.5, 0], ["O", "4e", 0, 0, 0.0692], ["O", "4e", 0, 0, 0.2078], ["O", "8g", 0, 0.5, 0.1379]], "relaxed_in": "r²SCAN", "starting_structure": "a calculated one from the Alexandria database"}, "ground_state": {"method": "r²SCAN", "program": "dft", "energy_above_hull_meV_per_atom": 0, "magnetic_order": "none"}, "notes_on_the_results": {"notes": ["The same calculation in plain r²SCAN gives a mean of 484.12 eV. Part of that difference is the core's own, and alike in all of the element's crystals."]}, "run_times": {"this_property": ["HSE06 single point (17 atoms, 16 k-points): 18 s on 16 vCPUs (AMD EPYC).", "r²SCAN DFPT permittivity and Born charges with their ground state (17 atoms, 81 k-points, further k-points of its own for the field's response): 11 s on 16 vCPUs (AMD EPYC).", "pydefect, image-charge correction: 2 s on 4 vCPUs (AMD EPYC).", "HSE06 ΔSCF core-level binding energy from a ground state and a spin-polarised core-hole run, 2 runs (136 atoms, 2 k-points): 45 to 55 min each on 32 vCPUs (Intel Xeon).", "r²SCAN single point (17 atoms, 16 k-points): 4 s on 4 vCPUs (AMD EPYC).", "r²SCAN ΔSCF core-level binding energy from a ground state and a spin-polarised core-hole run, 2 runs (136 atoms, 2 k-points): 2.6 to 2.7 min each on 16 vCPUs (AMD EPYC).", "Together these used 55 vCPU-hours."]}}